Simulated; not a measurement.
{"formula": "SrAgBiTe3", "space_group": "P2_1/m", "property": "electric field gradients and quadrupole couplings", "method": {"name": "r²SCAN+rVV10", "program": "dft", "known_error": "In our tests on 74 crystals, 83 quadrupole couplings of various elements lay typically 10% from the measured ones, and within 25% four times in five, though small ones can be far off."}, "notes": ["The gradients are for atoms at rest. Vzz is the tensor's principal value of largest size. A coupling is the size of eQVzz/h, for the isotope's tabulated quadrupole moment Q (Stone, IAEA, INDC(NDS)-0833, 2021, and for Bi arXiv:2503.19488). A site's number counts its element's sites in the structure's order. The gradients are calculated with harder PAW data than usual, which can change the gradients at elements other than Bi by about a tenth.", "Spin–orbit coupling is left out, which can move the gradients at and beside Bi and Te. In our tests it moved some heavy elements' by next to nothing, and Bi's in Bi₂Se₃ by over half.", "The remaining notes are on the crystal's structure and ground state.", "The ground state's two gaps alone don't show whether spin–orbit coupling has inverted the bands.", "r²SCAN+rVV10 puts Cu's and Ag's filled d levels too high, so such a compound's gap is typically 0.6 to 1.1 eV too narrow, and can close.", "With spin–orbit coupling a gap in r²SCAN+rVV10 is usually too narrow, unless the bands are inverted, so it needn't be nearer the real one than the gap without."], "values": {"sites": {"Ag": {"Vzz_1e21_V_per_m2": 3.43, "asymmetry": 0.1}, "Sr": {"Vzz_1e21_V_per_m2": 2.23, "asymmetry": 0.16, "isotope": "87Sr", "quadrupole_coupling_size_MHz": 16.4, "highest_NQR_line_MHz": 2.73}, "Bi": {"Vzz_1e21_V_per_m2": -12.5, "asymmetry": 0.24, "Vzz_axis": "towards a neighbouring Te", "isotope": "209Bi", "quadrupole_coupling_size_MHz": 128, "highest_NQR_line_MHz": 21.1}, "Te1": {"Vzz_1e21_V_per_m2": -15.1, "asymmetry": 0.06}, "Te2": {"Vzz_1e21_V_per_m2": 0.68, "asymmetry": 0.58}, "Te3": {"Vzz_1e21_V_per_m2": -11.7, "asymmetry": 0.73}}}, "structure": {"cell": {"a": 9.059, "b": 4.463, "c": 9.834, "beta": 102.56}, "sites": [["Ag", "2e", 0.0741, 0.25, 0.0784], ["Sr", "2e", 0.1816, 0.25, 0.7528], ["Bi", "2e", 0.6704, 0.25, 0.6556], ["Te", "2e", 0.0989, 0.25, 0.3799], ["Te", "2e", 0.5717, 0.25, 0.3347], ["Te", "2e", 0.7482, 0.25, 0.9849]], "relaxed_in": "r²SCAN+rVV10", "starting_structure": "a calculated one from the Alexandria database"}, "ground_state": {"method": "r²SCAN+rVV10", "program": "dft", "energy_above_hull_meV_per_atom": 30, "magnetic_order": "none"}, "notes_on_the_results": {"notes": ["By Löwdin's projections, Bi's p orbital along the axis of Vzz holds 0.86 electrons, and the two across it 0.82 each on average. These counts move charge from anions to cations, so they compare only between sites with like neighbours, and to about 0.03 electron. In our tests an imbalance of under 0.2 electron followed the gradient poorly."]}, "run_times": {"this_property": ["r²SCAN+rVV10 single point with electric field gradients (12 atoms, 100 k-points, 800 eV cutoff): 31 s on 16 vCPUs (AMD EPYC).", "r²SCAN+rVV10 single point (12 atoms, 100 k-points): 17 s on 16 vCPUs (AMD EPYC).", "Together these used 13 vCPU-minutes."]}}